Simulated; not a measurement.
{"formula": "C30H34Co2N4O8", "space_group": "P-1", "property": "relaxed structure and formation energy", "method": {"name": "r²SCAN+rVV10", "program": "dft", "known_error": "On molecular and organic crystals with hydrogen in our tests, none with a Hubbard U, it put 14 formation energies 0.1 eV per atom below their measured enthalpies, and made volumes 5% too small, on average. Its competing phases and elements may have used any of our builds. Put on one zero, their energies agreed within 0.13 meV per atom in nine of ten, but about one magnetic run in fifty ended in another state."}, "notes": ["The hull is built from a list of measured and predicted phases of these elements, in the same method. Most of those were relaxed by a learned potential and then loosely by DFT, which in a few left the potential's cell as it was.", "In our tests the cohesive energies of 22 transition metals missed by 0.4 eV per atom on average, and a compound carries its elements' errors in proportion.", "The formation energy leaves out zero-point energy, which matters with so much hydrogen, and in our tests those of compounds rich in N–H bonds lay 0.06 to 0.19 eV per atom below their measured enthalpies.", "An organic compound can lie far above the hull and still keep, since its bonds change only over high barriers.", "The groups are judged by their atoms' distances, and leave out bonds to metals.", "A label such as N1 counts that element's sites, in the structure's order.", "The formation energy is relative to N₂ molecules, H₂ molecules, ferromagnetic fcc Co (lower in r²SCAN+rVV10 than its usual form), graphite and O₂ molecules.", "Our list of phases has no other structure of this formula, so none was compared.", "Without a U, the gap in r²SCAN+rVV10 of a compound with moments on an open d shell can be several times too narrow.", "r²SCAN+rVV10 can choose the wrong magnetic order, or give one to a crystal that really has none."], "caution": "Some of these results are doubtful; see the notes after them.", "structure": {"cell": {"a": 8.343, "b": 8.37, "c": 10.159, "alpha": 85, "beta": 79, "gamma": 82.57}, "sites": [["N", "2i", 0.2024, 0.3648, 0.1154], ["N", "2i", 0.2374, 0.6351, 0.7624], ["H", "2i", 0.0346, 0.845, 0.4899], ["H", "2i", 0.0557, 0.3175, 0.5501], ["H", "2i", 0.0575, 0.5299, 0.6999], ["H", "2i", 0.0951, 0.1724, 0.9616], ["H", "2i", 0.0864, -0.0279, 0.6766], ["H", "2i", 0.1161, 0.6913, 0.2183], ["H", "2i", 0.1479, 0.134, 0.7463], ["H", "2i", 0.1969, 0.8787, 0.0135], ["H", "2i", 0.2033, 0.8557, 0.2554], ["H", "2i", 0.2306, 0.4369, 0.1805], ["H", "2i", 0.2847, 0.0316, 0.4608], ["H", "2i", 0.2779, 0.3537, 0.9072], ["H", "2i", 0.382, -0.0136, 0.6], ["H", "2i", 0.4055, 0.7486, 0.8334], ["H", "2i", 0.3625, 0.1119, 0.2158], ["H", "2i", 0.4214, 0.4079, -0.0052], ["H", "2i", 0.4796, 0.1612, 0.7871], ["Co", "2i", 0.4301, 0.5371, 0.6257], ["C", "2i", -0.0019, 0.7925, 0.4068], ["C", "2i", 0.002, 0.228, 0.0388], ["C", "2i", 0.0455, 0.3291, 0.1268], ["C", "2i", 0.0817, 0.6069, 0.7729], ["C", "2i", 0.1297, 0.0911, 0.6521], ["C", "2i", 0.1602, 0.8009, 0.9475], ["C", "2i", 0.1487, 0.7471, 0.3016], ["C", "2i", 0.2776, 0.7297, 0.8479], ["C", "2i", 0.2945, 0.0753, 0.5571], ["C", "2i", 0.284, 0.6385, 0.3547], ["C", "2i", 0.3278, 0.326, 0], ["C", "2i", 0.3691, 0.2328, 0.5308], ["C", "2i", 0.4109, 0.1544, 0.0014], ["C", "2i", 0.4213, 0.062, 0.121], ["C", "2i", 0.4895, 0.0902, 0.8804], ["O", "2i", 0.2861, 0.6339, 0.4781], ["O", "2i", 0.3423, 0.3271, 0.6256], ["O", "2i", 0.392, 0.5598, 0.2703], ["O", "2i", 0.456, 0.2618, 0.4174]], "relaxed_in": "r²SCAN+rVV10", "before_relaxation": {"source": "a measured one from the Crystallography Open Database", "space_group": "P-1", "cell": {"a": 8.436, "b": 8.456, "c": 10.427, "alpha": 85.23, "beta": 78.75, "gamma": 81.23}, "sites": [["N", "2i", 0.201, 0.3603, 0.1209], ["N", "2i", 0.2331, 0.642, 0.7636], ["H", "2i", 0.0291, 0.8249, 0.4813], ["H", "2i", 0.0397, 0.3204, 0.5619], ["H", "2i", 0.0582, 0.55, 0.7147], ["H", "2i", 0.087, 0.1866, 0.9726], ["H", "2i", 0.0912, 0.0008, 0.6666], ["H", "2i", 0.1288, 0.6952, 0.2338], ["H", "2i", 0.1404, 0.1431, 0.7307], ["H", "2i", 0.1783, 0.8637, 0.0049], ["H", "2i", 0.1945, 0.8441, 0.2731], ["H", "2i", 0.2229, 0.4072, 0.184], ["H", "2i", 0.2739, 0.057, 0.4723], ["H", "2i", 0.2834, 0.3497, 0.9298], ["H", "2i", 0.3639, 0.0061, 0.5902], ["H", "2i", 0.3745, 0.7538, 0.8414], ["H", "2i", 0.3752, 0.0982, 0.1993], ["H", "2i", 0.4114, 0.3939, 0.0061], ["H", "2i", 0.4787, 0.1542, 0.8097], ["Co", "2i", 0.4256, 0.5438, 0.6259], ["C", "2i", 0.003, 0.7789, 0.4071], ["C", "2i", 0.0069, 0.2302, 0.0397], ["C", "2i", 0.0458, 0.3263, 0.1283], ["C", "2i", 0.0814, 0.6139, 0.7752], ["C", "2i", 0.1271, 0.1054, 0.6486], ["C", "2i", 0.1508, 0.7991, 0.947], ["C", "2i", 0.156, 0.7435, 0.3064], ["C", "2i", 0.2677, 0.7336, 0.8488], ["C", "2i", 0.2894, 0.09, 0.5553], ["C", "2i", 0.2922, 0.6351, 0.3545], ["C", "2i", 0.3294, 0.3242, 0.0086], ["C", "2i", 0.367, 0.2408, 0.531], ["C", "2i", 0.4123, 0.1538, 0.0057], ["C", "2i", 0.4257, 0.0591, 0.1185], ["C", "2i", 0.4872, 0.0926, 0.8868], ["O", "2i", 0.2959, 0.6284, 0.4734], ["O", "2i", 0.3405, 0.3341, 0.6234], ["O", "2i", 0.3992, 0.5585, 0.2718], ["O", "2i", 0.4565, 0.2636, 0.4219]]}}, "values": {"formation_energy_eV_per_atom": -0.288, "energy_above_hull_meV_per_atom": 143, "cohesive_energy_eV_per_atom": 4.94, "band_gap_eV": 1.59, "gap_is_direct": true, "least_direct_gap_eV": 1.59, "density_g_per_cm3": 1.68, "volume_Å3_per_atom": 8.83, "magnetic_order": "ferromagnetic", "kind_of_order_is_decided_in_this_method": false, "net_moment_μB_per_formula_unit": 3.0, "covalent_groups_of_non_metals_per_formula_unit": {"C18H18N4": 1, "C6H8O4": 2}, "dimensions_of_bonding": 2, "is_polar": false, "nearest_neighbours_Å": {"N–H": 1.01, "H–C": 1.08, "C–O": 1.25, "N–C": 1.33, "C–C": 1.38, "Co–O": 1.99}, "neighbours": {"N1": "1 H at 1.01 Å and 2 C at 1.36 and 1.44 Å (C–N–C 122°)", "N2": "2 C at 1.33 and 1.34 Å (120° apart) and 1 Co at 2.05 Å", "H1, H2, H3, H4, H5, H6, H7, H8, H9, H11, H12, H13, H14, H15, H16 and H17": "1 C at 1.08 to 1.10 Å", "H10": "1 N at 1.01 Å, facing 1 O at 2.17 Å (N–H···O 156°)", "Co": "4 O at 1.99 to 2.14 Å, 1 N at 2.05 Å and 1 Co at 2.69 Å [CoO₄N square pyramid; 1 more O at 2.68 Å]", "C1, C5, C7 and C9": "2 H at 1.09 to 1.10 Å (105 to 107° apart) and 2 C at 1.51 to 1.52 Å (C–C–C 112 to 115°)", "C2, C6, C14 and C15": "1 H at 1.08 to 1.09 Å and 2 C at 1.38 to 1.41 Å (C–C–C 120 to 121°)", "C3": "1 N at 1.36 Å and 2 C at 1.41 Å", "C4 and C8": "1 H at 1.08 to 1.09 Å, 1 N at 1.33 to 1.34 Å and 1 C at 1.38 to 1.41 Å (N–C–C 121 to 123°)", "C10 and C12": "2 O at 1.25 to 1.28 Å (124° apart) and 1 C at 1.51 Å", "C11": "2 H at 1.09 and 1.10 Å (106° apart), 1 N at 1.44 Å and 1 C at 1.51 Å (N–C–C 116°)", "C13": "3 C (2 at 1.39 and 1 at 1.51 Å)", "O1, O2, O3 and O4": "1 C at 1.25 to 1.28 Å and 1 Co at 1.99 to 2.14 Å (C–O–Co 105 to 142°)"}, "lowest_mixture_of_other_formulas": [{"formula": "C", "share_of_atoms": 0.365}, {"formula": "NH3·H2O", "space_group": "Pbca", "share_of_atoms": 0.359, "formation_energy_eV_per_atom": -0.675}, {"formula": "H2O", "space_group": "R-3", "share_of_atoms": 0.154, "formation_energy_eV_per_atom": -1.067, "structure_is_from": "the Materials Project"}, {"formula": "CH4", "space_group": "I-43m", "share_of_atoms": 0.096, "formation_energy_eV_per_atom": -0.258, "structure_is_from": "the Materials Project"}, {"formula": "Co", "share_of_atoms": 0.026}], "energy_above_that_mixture_meV_per_atom": 143}, "measured": ["Measured at 298 K: a = 8.436 Å, b = 8.456 Å, c = 10.427 Å, α = 85.23°, β = 78.75° and γ = 81.23° (Gong et al., Dalton transactions, 2013; COD 7023092). The relaxed volume is 4.3% smaller. In the measured cell, the relaxed fractional coordinates put every atom but H within 0.13 Å of its measured place, and every H within 0.27 Å. A measured place of H is often rough, above all where it was found with X-rays, which hardly see H and put it too near the atom that it is bonded to."], "notes_on_the_results": {"notes": ["DFT reaches this structure both by itself and after a learned potential has taken the relaxation's first steps. No distortion of lower symmetry was looked for, except any that an order of spins or orbitals brings, so the crystal may be unstable against one.", "The formula unit of a net moment is C15H17CoN2O4.", "The strongest bonds, judged by their lengths, form layers, and the shortest contact between those is H–H at 2.17 Å. Between atoms other than H it is C–O at 3.30 Å.", "The magnetic order is undecided, since the lowest states are too close to rank with confidence.", "The band gap is direct, at Γ. Both edges of the gap belong to the minority spin. The valence bands are as high at the zone-boundary point k = (0, 0, 0.5), to within 0.01 eV. Here k is in the reciprocal axes of the conventional cell."]}, "run_times": {"relaxation_and_ground_state": ["The learned potential PET-OMat, first guess at the structure, which DFT may not use (78 atoms): 31 s on 4 vCPUs (AMD EPYC).", "r²SCAN+rVV10 single point, 26 runs: from 9 s (78 atoms, 12 k-points, light settings) to 37 s (156 atoms, 6 k-points, spin-polarised, light settings) on 16 vCPUs, summing to 9.4 min.", "r²SCAN+rVV10 relaxation, 7 runs: from 29 s (78 atoms, 18 k-points, spin-polarised, 2 steps) to 1.9 min (78 atoms, 18 k-points, spin-polarised, 14 steps) on 16 vCPUs (AMD EPYC), summing to 7.5 min.", "r²SCAN+rVV10 single point with band energies, 2 runs (78 atoms, 72 k-points, spin-polarised): 89 s (bands at 14 k-points) and 1.8 min (bands at 70 k-points) on 16 vCPUs (AMD EPYC).", "Together these used 5.4 vCPU-hours."]}}